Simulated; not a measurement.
{"formula": "EuPt4In", "space_group": "F-43m", "property": "magnetic ground state among collinear orders", "method": {"name": "r²SCAN", "program": "dft", "known_error": "On compounds whose moments are Eu's in our tests, it told rightly whether a magnet has a net moment or is an antiferromagnet in 40 of 65, gave a net moment to 25 of the 51 antiferromagnets, and gave moments to all 6 that have no magnetic order. Its competing phases and elements may have used one too. Put on one zero, their energies agreed within 0.13 meV per atom in nine of ten, but about one magnetic run in fifty ended in another state."}, "notes": ["The moments are spins alone, and a site's is that within a sphere whose radius is about 0.4 of its atom's shortest bond.", "The values with spin–orbit coupling rest on a further run, with no atom moved and the spins started along c. All the others leave it out.", "The polarisation is averaged over about 0.1 eV.", "Eu's filled 4f levels lie too high, and can add states of one spin at the Fermi level, so the polarisation may be far too large.", "r²SCAN puts Eu's filled 4f levels too high, which narrows the gap of a compound of divalent Eu or closes it, and its volume can be 5% too small. It also binds trivalent Eu too weakly, by about 0.6 eV for each Eu atom beyond its usual error, in our test against measurement.", "r²SCAN can choose the wrong magnetic order in a metal."], "caution": "Some of these results are doubtful; see the notes after them.", "structure": {"cell": {"a": 7.64}, "sites": [["Eu", "4a", 0, 0, 0], ["Pt", "16e", 0.6244, 0.6244, 0.6244], ["In", "4c", 0.25, 0.25, 0.25]], "relaxed_in": "r²SCAN", "starting_structure": "a calculated one from the Materials Project"}, "values": {"magnetic_order": "ferromagnetic", "kind_of_order_is_decided_in_this_method": true, "net_moment_μB_per_formula_unit": 6.68, "magnetisation_T": 0.7, "site_moments_μB": {"Eu": 6.67, "Pt": -0.04}, "spin_polarisation_at_fermi_level_percent": 52, "with_spin_orbit": {"sizes_of_spin_moments_μB": {"Eu": 6.61}, "net_spin_moment_μB_per_formula_unit": 6.53}, "without_it_on_the_same_k_points": {"sizes_of_spin_moments_μB": {"Eu": 6.66}, "net_spin_moment_μB_per_formula_unit": 6.54}, "list_of_orders": [{"order": "parallel spins", "energy_meV_per_magnetic_atom": 0}, {"order": "spins opposed in 2/3 of the Eu–Eu pairs at 5.40 Å", "energy_meV_per_magnetic_atom": 6.0}, {"order": "spins opposed in half of the Eu–Eu pairs at 5.40 Å", "energy_meV_per_magnetic_atom": 8.9}]}, "ground_state": {"method": "r²SCAN", "program": "dft", "energy_above_hull_meV_per_atom": 13}, "notes_on_the_results": {"notes": ["By their coarse meshes of k-points, the list's energies can be several meV off.", "This is the lowest state found from three collinear starts. The list's distances and energies, per Eu, are from rougher runs with fewer k-points, on the structure relaxed from parallel spins. With the full k-points, and relaxed only where that promised a gain, the best other state lies 9.8 meV per Eu higher.", "Spin–orbit coupling takes the ground state's density of states at the Fermi level from 0.58 to 0.85 per eV per atom. So large a change may come from a sharp peak, and is then unreliable."]}}